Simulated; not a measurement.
{"formula": "LiTaO2", "space_group": "P6_3/mmc", "property": "point defect", "of": {"defect": "Cl on O's site"}, "method": {"name": "r²SCAN supercell at one k-point, searched from several starting structures in PBEsol, corrected for its size, and set against HSE06's band edges", "program": "VASP 6.6.1, with our DFT code for the band edges and the permittivity, and pydefect 0.10.1 for the correction", "known_error": "Twenty donors' levels were 0.15 eV from measured ones on average, but the seven deeper than 0.1 eV were 0.4 off and the worst 1.4; formation energies were 0.5 eV off for Schottky and Frenkel pairs, nearly all in halides, and a like calculation of neutral oxygen vacancies was 0.8 eV off."}, "notes": ["Charges from +1 to −3 were calculated, in a supercell of 96 atoms whose images lie 10.0 Å apart. There, at one mean-value k-point, away from Γ, VASP relaxed 20 defect structures with PBEsol, and then, with r²SCAN, the best at each charge that the defect held. A relaxation stops, often at its first step in the second functional, once it is predicted to gain under 4 meV more in the first or 8 meV in the second, and that gain is counted. One that runs out of steps may have up to 50 meV left. The size correction (after Kumagai and Oba) uses a static permittivity of 8.7 to 16.7 by axis.", "Cl₂ and O₂ are taken as no richer than at 1000 K and 1 bar, and all else is at 0 K.", "Each charge's spin was chosen at a k-point that splits degenerate levels, and in PBEsol unless another came close there, so a higher one may be the true one. Only the nearest neighbours are listed, so longer bonds may be left out. In such a compound of Ta, HSE06's gap may be too wide as well as too narrow, and the levels' depths err with it. The edges' error also passes into the formation energies of charged states, and of those with a shallow or localised carrier.", "The remaining notes are on the crystal's structure and ground state.", "The gap in r²SCAN is typically 20 to 30% too narrow, by our tests.", "With spin–orbit coupling a gap in r²SCAN is usually too narrow, so it needn't be nearer the real one than the gap without."], "caution": "Some of these results are doubtful; see the notes after them.", "values": {"host_band_gap_eV": 2.69, "stable_charges": null, "transition_levels": [{"charges": "+1/0", "above_valence_band_eV": null, "below_conduction_band_eV": null}, {"charges": "0/-1", "above_valence_band_eV": null, "below_conduction_band_eV": null}], "formation_energy_with_fermi_level_at_valence_band_top_eV": {"+1": 2.62, "0": null, "-1": 6.7}, "formation_energy_with_fermi_level_in_mid_gap_eV": null, "growth_for_these_energies": {"favours_the_defect": "most", "chemical_potentials_from_elements_at_0_K_eV": {"Cl": -2.64, "O": -4.42}, "in_equilibrium_with": ["elemental Ta", "solid LiCl from the Materials Project", "solid LiTa₄O₈ (structure by analogy)"]}, "unpaired_electrons": {"+1": 0, "0": 1, "-1": null}}, "structure": {"cell": {"a": 2.891, "c": 10.48}, "sites": [["Li", "2a", 0, 0, 0], ["Ta", "2c", "1/3", "2/3", 0.25], ["O", "4f", "1/3", "2/3", 0.6227]], "relaxed_in": "r²SCAN", "starting_structure": "a calculated one from the Alexandria database"}, "ground_state": {"method": "r²SCAN", "program": "our DFT code", "energy_above_hull_meV_per_atom": 0, "magnetic_order": "none"}, "notes_on_the_results": {"notes": ["Aligned by the mean electrostatic potential, HSE06's valence-band top lies 0.30 eV below r²SCAN's, and its conduction-band bottom 0.28 eV above r²SCAN's, whose gap is 2.12 eV with the supercell's settings. These values leave out spin–orbit coupling, which narrows the ground state's gap by 0.22 eV. Unless it is said below, a deep level stays put while those edges move, so its depth changes by that edge's shift.", "The charges' crossing (+1/−1) lies 2.04 eV above the valence-band top.", "At a charge of +1, it has 3 Li at 2.24 Å and 3 Ta at 2.45 Å, where O had 3 Li at 2.11 Å and 3 Ta at 2.14 Å, and lies 0.3 Å off the site. At a charge of −1, it has 3 Li at 2.09 to 2.23 Å and 2 Ta at 2.48 Å, where O had 3 Li at 2.11 Å and 3 Ta at 2.14 Å (of which 1 Ta is now 2.91 Å away), and lies 0.7 Å off the site. At a charge of −2, with one unpaired electron and 47% of the atoms' spin on two Ta, it has 3 Li at 2.21 Å and 3 Ta at 2.51 to 2.54 Å, where O had 3 Li at 2.11 Å and 3 Ta at 2.14 Å, and lies 0.4 Å off the site. At a charge of 0 the defect has the localised electron. 28% of its orbital is on one Ta, with 24% in all on two more Ta nearby. The first Ta's 5 bonds to O, of 2.11 to 2.16 Å, lengthen by between 0.00 and 0.03 Å, its bond to Cl, of 2.44 Å, lengthens by 0.08 Å, and its 6 bonds to Ta, of 2.86 to 2.98 Å, change by between −0.04 and +0.02 Å.", "The following capture's numbers are only for information, and aren't settled, since the energy of one of its two charges isn't. At a charge of 0 the defect can capture a hole from the valence-band top, which frees 1.86 eV. The atoms then move, by 1.2 amu^½ Å in mass-weighted distance, and give 0.35 eV to phonons, so the emission peaks at 1.51 eV. Of that relaxation, 0.12 eV is the correction for the cell's size, mostly for the ions' polarisation beyond it. The motion and its forces are only those within the cell. By the forces that set off that motion, the phonons' mean energy is 68 meV, and so the Huang–Rhys factor is 5.2. That makes the band 0.36 eV wide at half its height in the cold, and 0.39 eV at 300 K. The two states' parabolas cross 1.6 eV up, which is the classical barrier to capture without light. Any error in HSE06's gap passes into these energies.", "The spin isn't settled, since with two unpaired electrons the charge of −1 lies only about 0.10 eV higher than with none.", "At a charge of 0 the electron is loosely trapped. In our tests such ones came out up to 1.1 eV deeper than in HSE06, so that charge's energy and levels aren't settled. A charge more negative than −1 would be unusual for this defect, and isn't counted. Its last electrons may be trapped on the host's atoms beside it. That charge may be the lowest in mid-gap, so the energy there isn't settled. Whether a charge more negative than −1 is stable isn't known, since that turns on an energy that this method can't give.", "These numbers aren't settled, and are only for information. The charges that came out stable are +1, 0, −1 and −2. With the Fermi level at the valence-band top, the formation energy came out at 4.48 eV at a charge of 0, 9.34 eV at −2 and 12.67 eV at −3. A localised carrier's energy is from an orbital of the distorted cell without it, and moves with its band edge from r²SCAN to HSE06. Counted from the valence-band top, the runs put the level (+1/0) at 1.86 eV, the level (0/−1) at 2.21 eV and the level (−1/−2) at 2.65 eV. In mid-gap the formation energy came out at 3.97 eV."]}, "run_times": {"this_property": ["Our DFT code, r²SCAN single point (8 atoms, 192 k-points): 3 s on 4 vCPUs (Intel Xeon 6975P-C).", "Our DFT code, HSE06 single point with band energies (8 atoms, 192 k-points, bands at 3 k-points): 24 s on 16 vCPUs (AMD EPYC).", "Our DFT code, r²SCAN single point with band energies (8 atoms, 300 k-points, bands at 4 k-points): 6 s on 4 vCPUs (AMD EPYC).", "Our DFT code, r²SCAN DFPT Γ-point phonons, permittivity and Born charges with their ground state (8 atoms, 243 k-points, further k-points of its own for the field's response): 12 s on 16 vCPUs (AMD EPYC).", "pydefect, finite-size charge corrections, 34 runs: 2 to 6 s each on 4 vCPUs, summing to 93 s.", "Its runs, timed or not, include those on the perfect crystal, and any on an element, but not those behind its hull of competing phases."]}}